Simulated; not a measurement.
{"formula": "CaAu4Zn6", "space_group": "P-6m2", "property": "Bader charges", "method": {"name": "r²SCAN, with Bader's analysis of the density", "program": "our DFT code", "known_error": "In our tests on over 100 crystals, our DFT code's and VASP's mean charges of an element differed by 0.01 e in the median, and by about 0.3 e at most, in perchlorates, where our DFT code's match a calculation with all the electrons."}, "notes": ["Sites are numbered by element in the order of the structure's list, and are given only where an element's atoms differ by 0.05 e or more.", "A Bader charge is not an oxidation state: in a salt it's usually smaller, and in an alloy it also counts how the atoms share the space.", "Our own script averages the atoms' charges, and gives any maximum of the density on a bond between two like atoms of a non-metal or metalloid to those atoms.", "Electrons between the atoms, as in an electride, count as an atom's unless the density has a maximum there.", "The values leave out spin–orbit coupling."], "structure": {"cell": {"a": 7.37, "c": 4.152}, "sites": [["Ca", "1a", 0, 0, 0], ["Au", "1c", "1/3", "2/3", 0], ["Au", "3k", 0.803, 0.197, 0.5], ["Zn", "3j", 0.5381, 0.4619, 0], ["Zn", "3k", 0.2044, 0.7956, 0.5]], "relaxed_in": "r²SCAN", "starting_structure": "a calculated one from the Alexandria database"}, "values": {"mean_charges_e": {"Ca": 1.48, "Au": -0.99, "Zn": 0.41}, "charges_of_unlike_sites_e": {"Au1": -1.07, "Au2": -0.96, "Zn1": 0.45, "Zn2": 0.37}, "mean_basin_volumes_Å3": {"Ca": 14.5, "Au": 24.2, "Zn": 14.0}}, "ground_state": {"method": "r²SCAN", "program": "our DFT code", "energy_above_hull_meV_per_atom": 4, "magnetic_order": "none"}, "run_times": {"this_property": ["Our DFT code, r²SCAN single point with Bader charges (11 atoms, 588 k-points): 47 s on 4 vCPUs (AMD EPYC)."]}}